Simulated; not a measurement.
{"formula": "La3Ga", "space_group": "P2_1/m", "property": "optical response and colour of a metal", "method": {"name": "r²SCAN", "program": "dft", "known_error": "In our tests on 21 metals, its reflectance near 633 nm missed the measured one by 4 percentage points in the median, but by 19 to 28 in copper, TiN and AuAl₂, and in an earlier test by 38 in VN."}, "notes": ["The spectrum is that of independent particles, without local fields or spin–orbit coupling. The free electrons' damping isn't calculated, but taken as 0.1 eV. The transitions between bands are smeared by 0.1 eV, and their lifetimes, which would smooth peaks and dips, are left out.", "A reflectance is a flat surface's at normal incidence, and the colour is that of its mirror reflection in daylight. They and ε are means over polarisations. The film is free-standing and has that mean ε, and the sunlight is AM1.5G. The sphere is far smaller than the wavelength, and a value for a range is a mean over photon energy.", "r²SCAN misplaces the f levels of La, so the transitions from or to them are unreliable.", "The lowest plasmon is taken as the first energy at which ε₁ rises through zero with an ε₂ under 2, or under 5 if that zero is sharp. The strongest peak of energy loss can lie far higher. Over 8 eV ε₁ often grazes zero, so the plasmon can be many eV wide, and another zero could have counted. Its energy hasn't been tested against measurement."], "structure": {"cell": {"a": 6.805, "b": 5.056, "c": 7.179, "beta": 95.76}, "sites": [["La", "2e", 0.099, 0.25, 0.2922], ["La", "2e", 0.6186, 0.25, 0.4157], ["La", "2e", 0.6971, 0.25, 0.9558], ["Ga", "2e", 0.1852, 0.25, 0.78]], "relaxed_in": "r²SCAN", "starting_structure": "a calculated one from the Alexandria database"}, "values": {"unscreened_plasma_energy_of_free_electrons_eV": 3.11, "least_unscreened_plasma_energy_over_polarisations_eV": 2.57, "polarisation_of_plasmon_and_onset": "in the direction in which the crystal conducts best", "lowest_plasmon_eV": 9.82, "interband_onset_eV": null, "reflectance_percent": {"450 nm": 65, "550 nm": 66, "633 nm": 66, "650 nm": 66}, "permittivity_at_633_nm": {"ε1": -9.7, "ε2": 26}, "interband_ε2": {"0.5 eV": 97, "0.75 eV": 68, "1 eV": 47, "1.25 eV": 40, "1.5 eV": 34, "2 eV": 25, "3 eV": 11, "5 eV": 5.2}, "plasmonic_quality_−ε1/ε2_at_633_nm": 0.37, "colour_CIELAB": {"L*": 85, "a*": -1, "b*": 0, "C*": 1}, "sunlight_absorbed_by_an_opaque_piece_percent": 33, "daylight_through_a_10_nm_film_percent": 18, "width_of_hyperbolic_range_eV": 0.0, "absorption_of_a_small_sphere_in_water_um2_per_um3": {"400 to 700 nm": 14, "700 to 1350 nm": 3.8}, "mean_interband_ε2_from_800_to_2500_nm": 53}, "ground_state": {"method": "r²SCAN", "program": "dft", "energy_above_hull_meV_per_atom": 55, "magnetic_order": "none"}, "notes_on_the_results": {"notes": ["The free electrons' plasma energy is 3.11 eV (3.4 at 24° from a, 3.3 along b and 2.6 at 18° from c). The plasmon is given for light polarised in the direction in which the crystal conducts best. With the transitions between bands, the lowest plasmon lies at 9.82 eV, where that polarisation's ε₁ rises through zero and ε₂, with the free electrons' part, is 0.73.", "For light polarised in the direction in which the crystal conducts best, the ε₂ of the transitions between bands is already over 1 at 0.3 eV, the lowest energy that is looked at, so no onset is given. A clear window, in which it stays under 1 just above the plasmon, is looked for only where the plasmon lies under 5 eV.", "At 633 nm, depending on the polarisation, the reflectance runs from 63 to 70%, a contrast of 7 points.", "The absorption of a small sphere of it in water has no strong, clear peak between 0.5 and 5 eV, but rises to 105 μm² per μm³ by 5 eV. The sphere's plasmon needs ε₁ near −3.5 and a small ε₂.", "From 0.50 eV to 0.67 eV, ε₁ is negative for one polarisation and positive for another. But to count as hyperbolic it has to be larger in size than ε₂ in both, and no such range is 0.05 eV wide. Within that stretch it comes nearest at 0.60 eV, where ε is −35 + 115i at 33° from a and 1.8 + 82i at 27° from c.", "The remaining notes are on the crystal's structure and ground state.", "The crystal lies 55 meV per atom above another structure of this formula, one from our own calculations in space group P2_1/c."]}, "run_times": {"this_property": ["r²SCAN single point with independent-particle optics (8 atoms, 252 k-points, 186 bands, k·p interpolation between the k-points): 4.3 min on 4 vCPUs (Intel Xeon)."]}}